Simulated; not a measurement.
{"formula": "HoTmAg2Te4", "space_group": "Cmm2", "property": "band gap", "method": {"name": "HSE06, without phonons or spin–orbit coupling, but for the values that name the coupling", "program": "our DFT code", "known_error": "In our tests on 80 compounds of Cu or Ag, HSE06 missed the measured gap by 0.35 eV on average, and was usually too narrow."}, "notes": ["HSE06's band edges were sought on its k-mesh, at points where the ground state's bands lie at or near their edges, and where its own levels pointed to a narrower gap. So a place that symmetry doesn't fix is usually taken from those bands, and is only rough.", "Real 4f levels can lie within the gap, and absorb light below it.", "Coordinates of k are in the reciprocal axes of the conventional cell.", "The remaining notes are on the crystal's structure and ground state.", "Ho and Tm are calculated as trivalent, with their 4f electrons held in the core, so those moments and levels are left out. Their PAW files are pslibrary's, regenerated with an added f projector that was set by agreement with VASP.", "Tm's empty 4f level may really lie below the conduction band, and narrow the gap.", "The ground state's values with spin–orbit coupling are our DFT code's without it, plus the changes that VASP finds in r²SCAN, since our DFT code can't add it with our PAW files that hold 4f electrons in the core."], "structure": {"cell": {"a": 9.976, "b": 9.983, "c": 4.587}, "sites": [["Ag", "4c", 0.25, 0.25, 0], ["Ho", "2a", 0, 0, 0.1952], ["Tm", "2b", 0, 0.5, 0.8013], ["Te", "4d", 0.2986, 0, 0.2887], ["Te", "4e", 0, 0.2038, 0.7081]], "relaxed_in": "r²SCAN+rVV10", "starting_structure": "a calculated one from the Open Quantum Materials Database"}, "values": {"band_gap_eV": 1.4, "gap_type": "indirect", "valence_top_at": "Γ", "conduction_bottom_at": "near k = (0, 0, 0.06)", "least_direct_gap_eV": 1.44, "least_direct_gap_at": "near k = (0, 0, 0.03)", "band_gap_with_spin_orbit_eV": 1.34, "least_direct_gap_with_spin_orbit_eV": 1.37}, "ground_state": {"method": "r²SCAN+rVV10", "program": "our DFT code", "energy_above_hull_meV_per_atom": 0, "band_gap_eV": 1.04, "band_gap_with_spin_orbit_eV": 0.98, "magnetic_order_without_4f_moments": "none"}, "notes_on_the_results": {"notes": ["At their nearest, the two edges' k-points lie 0.08 Å⁻¹ apart.", "The gap with spin–orbit coupling is HSE06's, less the 0.06 eV that the coupling takes from the gap in VASP's r²SCAN on this structure. That is only an estimate. The least direct gap with it is estimated in the same way. The coupling can't be added in our DFT code, since our PAW files with 4f electrons in the core are only scalar-relativistic."]}, "run_times": {"this_property": ["Our DFT code, HSE06 single point with band energies (8 atoms, 64 k-points, bands at 3 k-points): 4.9 min on 16 vCPUs (Intel Xeon)."]}}